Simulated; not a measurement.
{"material": "amorphous Ta₈₈Hf₁₂ oxide", "family": "amorphous high-κ oxides", "design": {"base": "Ta", "second": "Hf", "second_percent": 12, "third": null, "third_percent": 0, "fourth": null, "fourth_percent": 0, "nitrogen": 0}, "nominal_atomic_percent": {"Hf": 3.49, "O": 70.93, "Ta": 25.58}, "method": "One cell of this glass, which learned potentials quenched from the melt and DFT then relaxed. One cell's values scatter about the glass's. Springs kept the hot anions from pairing. So fast a quench leaves more disorder than a real glass has, and the composition may really crystallise or unmix. VASP then calculated the cells in r²SCAN+rVV10 at one k-point, without spin. A cell counts as relaxed if no force is over 0.15 eV/Å. A learned potential proposes how the ions follow a strain or a field, and directions in which it slides are pinned. That can leave one cell's modulus a fifth too high. The moduli are Voigt's averages, an upper bound. Neighbours are counted within 1.32 times the cation's usual distance to its three nearest anions, and their means are over the cations. The mean bond length averages each kind of bond's median. The formation energy is from the elements' crystals and molecules, whose runs had their own cutoff and k-meshes, with no correction. The electrons' responses are plain r²SCAN's. The spectrum is of independent electrons on a finer mesh, with the empty bands raised by HSE06's shift. Tauc's line is fitted where α is 30,000 to 200,000 per cm, and no gap is given where it ends well below the cells' lowest transitions. The index is at 633 nm, from ε∞ in a finite field, with that spectrum's dispersion.", "check_against_measurements": {"summary": "Against measurements on dense films and bulk glasses of oxides and oxynitrides, this method's mean error, and its root-mean-square error in a change, were: density 1% low and 5% (45 cases); Young's modulus 18% low and 21% (29 cases); index 1% high and 3% (34 cases); dielectric constant κ 3% low and 37% (76 cases); Tauc gap 13% low and 23% (31 cases, and 1 with no value). Over amorphous materials of all sorts, they were 1% high and 2% for 50 bond lengths, and 1% high and 13% for 53 coordination numbers. No formation energy or thermal conductivity was compared.", "properties": {"density": {"bar": "met", "least_change_taken_as_resolved": "12%"}, "Young's modulus": {"bar": "missed, with an error in a change of 21% (23% among films), against a bar of 11% and 64% for predicting no change", "least_change_taken_as_resolved": "26%"}, "refractive index": {"bar": "missed, with an error in a change of 4.1% among films, against a bar of 3.5% and 19% for predicting no change", "least_change_taken_as_resolved": "7%"}, "dielectric constant κ": {"bar": "missed, with an error in a change of 37% (45% among films), against a bar of 15% and 90% for predicting no change", "least_change_taken_as_resolved": "57%"}, "Tauc gap": {"bar": "missed, with an error in a change of 23%, against a bar of 9% and 39% for predicting no change", "least_change_taken_as_resolved": "26%"}, "mean bond length": {"bar": "missed, with an error in a change of 2.7% among films, against a bar of 2% and 22% for predicting no change", "least_change_taken_as_resolved": "4%"}, "mean coordination number": {"bar": "missed, with an error in a change of 13% (15% among films), against a bar of 10% and 69% for predicting no change", "least_change_taken_as_resolved": "17%"}}}, "atoms_in_the_cell": {"Hf": 4, "O": 73, "Ta": 26}, "density_g_per_cm3": 7.631, "youngs_modulus_gpa": 105.154, "mean_coordination": 5.7, "mean_bond_length_angstrom": 1.977, "formation_energy_ev_per_atom": -3.115, "bulk_modulus_gpa": 74.193, "shear_modulus_gpa": 41.603, "failures": [], "structure_from_the_learned_potential": {"cubic_cell_side_angstrom": 11.356, "positions_angstrom": {"Hf": [[9.108, 5.902, 5.841], [7.704, 8.245, 7.835], [6.094, 0.706, 3.053], [0.228, 0.24, 6.333]], "O": [[5.543, 4.606, 3.46], [0.86, 0.936, 2.258], [0.345, 7.264, 1.778], [7.549, 6.975, 9.388], [10.238, 0.956, 7.869], [11.246, 9.126, 9.962], [8.857, 4.636, 7.4], [10.333, 7.034, 4.563], [6.52, 0.352, 6.088], [2.096, 0.795, 7.426], [0.455, 9.339, 3.44], [7.138, 9.539, 10.853], [3.696, 7.483, 7.806], [3.897, 6.049, 9.878], [1.248, 5.559, 3.975], [4.799, 8.461, 5.193], [9.194, 5.076, 10.903], [1.124, 7.464, 7.486], [4.182, 5.956, 5.48], [9.312, 3.317, 2.749], [4.82, 0.135, 1.504], [0.483, 3.21, 3.499], [1.679, 0.134, 4.833], [5.882, 9.053, 1.643], [3.312, 9.846, 3.097], [8.058, 0.493, 3.747], [10.216, 10.808, 5.133], [7.09, 4.89, 1.521], [1.601, 4.515, 10.405], [5.966, 9.214, 7.825], [4.658, 2.079, 6.692], [6.332, 4.551, 10.166], [2.55, 2.848, 5.228], [1.464, 9.973, 1.083], [9.699, 1.123, 1.46], [8.534, 2.26, 6.24], [6.611, 2.46, 4.257], [7.938, 5.078, 4.374], [7.293, 11.045, 1.389], [4.329, 1.015, 4.086], [5.756, 6.602, 0.383], [11.006, 6.441, 9.523], [6.174, 4.2, 6.16], [3.882, 4.641, 1.122], [9.127, 0.221, 10.384], [1.939, 7.856, 4.989], [2.484, 9.498, 8.861], [6.08, 10.183, 4.014], [1.858, 7.703, 10.807], [9.614, 7.394, 7.195], [3.905, 0.074, 10.184], [7.999, 2.708, 10.738], [6.97, 2.18, 1.787], [4.009, 10.788, 6.403], [0.071, 9.995, 7.586], [9.953, 9.328, 0.764], [6.09, 7.029, 3.439], [1.859, 5.145, 6.543], [0.132, 2.334, 6.14], [11.202, 3.502, 0.564], [3.833, 7.204, 2.401], [9.163, 9.441, 8.619], [7.726, 9.379, 5.984], [10.674, 3.464, 8.947], [10.607, 4.481, 5.784], [7.2, 6.768, 6.287], [6.329, 0.841, 10.647], [0.737, 0.237, 9.906], [8.534, 9.123, 3.042], [4.49, 8.964, 10.662], [4.275, 2.945, 10.009], [6.799, 2.413, 8.197], [8.212, 7.243, 0.844]], "Ta": [[8.155, 1.147, 0.431], [3.421, 4.484, 10.683], [10.923, 4.668, 10.302], [4.863, 8.69, 3.232], [5.167, 5.902, 2.003], [6.263, 2.677, 9.885], [2.714, 6.803, 6.357], [3.344, 7.936, 9.687], [6.552, 2.253, 6.208], [3.405, 1.175, 5.661], [5.483, 10.535, 0.055], [9.918, 3.102, 7.13], [8.088, 9.051, 1.105], [6.002, 5.724, 5.121], [7.5, 3.738, 2.946], [7.436, 5.946, 10.93], [10.96, 2.442, 2.055], [10.343, 10.913, 9.164], [5.634, 9.94, 6.117], [0.565, 7.298, 3.719], [8.538, 10.283, 4.494], [0.408, 8.651, 0.462], [2.413, 11.294, 9.115], [1.075, 3.973, 5.136], [11.004, 8.011, 8.339], [1.612, 10.689, 3.016]]}}, "structure_relaxed_by_dft": {"cubic_cell_side_angstrom": 11.275, "positions_angstrom": {"Hf": [[9.002, 5.909, 5.846], [7.618, 8.264, 7.954], [6.054, 0.654, 3.056], [0.159, 0.215, 6.182]], "O": [[5.496, 4.561, 3.46], [0.947, 1.111, 2.322], [0.462, 7.2, 1.827], [7.383, 6.831, 9.338], [10.197, 0.991, 7.763], [0.009, 9.104, 9.887], [8.738, 4.576, 7.348], [10.193, 7.088, 4.58], [6.366, 0.374, 6.138], [1.92, 0.933, 7.211], [0.343, 9.401, 3.295], [7.133, 9.407, 10.721], [3.445, 7.305, 7.646], [3.983, 5.926, 9.688], [1.373, 5.785, 4.342], [4.566, 8.61, 5.191], [9.147, 5.013, 10.713], [0.851, 7.254, 7.171], [4.102, 6.025, 5.319], [9.265, 3.355, 2.816], [4.853, 0.165, 1.433], [0.592, 3.646, 3.294], [1.678, 0.034, 4.783], [5.835, 9.0, 1.628], [3.286, 9.801, 2.956], [7.998, 0.472, 3.751], [10.026, 10.592, 5.122], [7.034, 4.839, 1.54], [1.681, 4.465, 10.29], [5.778, 9.074, 7.883], [4.533, 2.156, 6.682], [6.09, 4.418, 10.286], [2.507, 2.748, 4.963], [1.469, 9.991, 0.981], [9.695, 1.178, 1.57], [8.423, 2.255, 6.113], [6.465, 2.415, 4.236], [7.843, 5.054, 4.398], [7.347, 10.909, 1.375], [4.341, 0.716, 4.235], [5.705, 6.572, 0.419], [10.99, 6.477, 9.501], [6.047, 4.197, 6.184], [3.87, 4.566, 1.08], [9.317, 0.28, 10.397], [1.877, 8.106, 4.953], [2.447, 9.3, 8.764], [6.134, 10.045, 4.038], [1.922, 7.554, 10.754], [9.404, 7.344, 7.261], [4.069, 11.214, 9.936], [7.965, 2.687, 10.687], [6.972, 2.129, 1.805], [3.914, 10.814, 6.931], [0.103, 9.9, 7.467], [9.927, 9.162, 0.758], [6.012, 7.019, 3.469], [1.935, 4.893, 6.602], [0.026, 2.301, 5.837], [11.104, 3.501, 0.487], [3.765, 7.157, 2.409], [9.168, 9.411, 8.633], [7.544, 9.345, 6.101], [10.705, 3.483, 8.77], [10.536, 4.522, 5.769], [7.079, 6.766, 6.284], [6.416, 0.744, 10.548], [1.002, 0.222, 9.572], [8.452, 8.962, 3.033], [4.482, 8.809, 10.587], [4.228, 2.721, 9.894], [6.8, 2.395, 8.148], [8.161, 7.117, 0.812]], "Ta": [[8.201, 1.128, 0.472], [3.516, 4.36, 10.532], [10.933, 4.66, 10.154], [4.801, 8.636, 3.214], [5.079, 5.834, 1.992], [6.217, 2.555, 9.844], [2.506, 6.693, 6.154], [3.36, 7.767, 9.577], [6.444, 2.292, 6.202], [3.289, 1.191, 5.692], [5.482, 10.384, 0.009], [9.829, 3.071, 7.016], [8.076, 8.932, 1.099], [5.93, 5.723, 5.115], [7.418, 3.692, 2.978], [7.377, 5.794, 10.881], [10.927, 2.589, 2.073], [10.478, 10.906, 9.109], [5.504, 9.911, 6.219], [0.521, 7.426, 3.756], [8.327, 10.123, 4.483], [0.493, 8.56, 0.443], [2.7, 11.101, 8.703], [1.073, 3.959, 5.13], [10.888, 8.01, 8.249], [1.607, 10.683, 2.912]]}}, "run_times": ["melt and quench on the learned potential PET-MAD-S 1.6 (with VASP's single points, to correct its pressure), 6 runs (100 to 103 atoms): 4,901 to 7,162 s each on 4 vCPUs (AMD EPYC).", "r²SCAN+rVV10 relaxation in VASP, 6 runs (100 to 103 atoms): 378 to 2,402 s each on 16 vCPUs (AMD EPYC, Intel Xeon).", "r²SCAN response to a field in VASP, 4 runs (100 to 103 atoms): 1,985 to 4,799 s each on 16 vCPUs (AMD EPYC).", "r²SCAN response to a field in VASP (again, by damped steps, as the Born charges had missed their sum rule), 2 runs (100 to 103 atoms): 3,429 to 6,107 s each on 16 vCPUs (AMD EPYC).", "r²SCAN+rVV10 force constants in VASP, 4 runs (100 to 103 atoms): 464 to 1,541 s each on 16 vCPUs (AMD EPYC).", "r²SCAN+rVV10 elastic constants in VASP, with no result: 831 s on 16 vCPUs (Intel Xeon).", "HSE06 levels in VASP, 4 runs (100 to 103 atoms): 260 to 368 s each on 16 vCPUs (AMD EPYC).", "r²SCAN optical spectrum in VASP, 4 runs (100 to 103 atoms): 919 to 1,815 s each on 16 vCPUs (AMD EPYC, Intel Xeon).", "r²SCAN+rVV10 elastic constants in VASP, 5 runs (100 to 103 atoms): 846 to 2,120 s each on 16 vCPUs (AMD EPYC, Intel Xeon)."]}